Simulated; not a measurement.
{"formula": "Na3CrO4", "space_group": "P2_1", "property": "refractive index and optical absorption", "method": {"name": "r²SCAN+U by independent particles, moved to HSE06's gap, without excitons, local fields, phonons or spin–orbit coupling", "program": "dft", "known_error": "We have no test on magnets, and in our tests on 54 other crystals with direct gaps over 1.2 eV, it missed the refractive index measured below the gap by 3% on average."}, "notes": ["The onsets share the error of HSE06's gap. In our tests on 44 magnetic insulators of 3d metals, HSE06 missed the measured gap, mostly an edge of absorption, by 0.7 eV on average, and was usually too wide.", "Coordinates of k are in the reciprocal axes of the conventional cell.", "The remaining notes are on the crystal's structure and ground state.", "r²SCAN+U can choose the wrong magnetic order, or give one to a crystal that really has none.", "With a U, an order of the d orbitals can distort a crystal far more than it really does."], "caution": "Some of these results are doubtful; see the notes after them.", "structure": {"cell": {"a": 6.038, "b": 5.484, "c": 7.052, "beta": 90.12}, "sites": [["Na", "2a", 0.1493, 0, 0.2502], ["Na", "2a", 0.3256, 0.4939, 0.4918], ["Na", "2a", 0.3288, 0.4976, 0.0053], ["Cr", "2a", 0.1772, 0.9843, 0.7498], ["O", "2a", 0.0915, 0.5806, 0.2474], ["O", "2a", 0.1901, 0.6754, 0.7474], ["O", "2a", 0.3035, 0.084, 0.9526], ["O", "2a", 0.3071, 0.0806, 0.5484]], "relaxed_in": "r²SCAN+U (U = 1 eV on Cr)", "starting_structure": "a calculated one from the Alexandria database"}, "values": {"refractive_index_at_long_wavelengths": 1.7, "electronic_permittivity": 2.91, "refractive_index_at_589_nm": 1.76, "refractive_index_at_589_nm_by_polarisation": {"along b": 1.75, "at 21° from c": 1.76, "at 21° from a": 1.78}, "birefringence_at_long_wavelengths": 0.018, "birefringence_at_589_nm": 0.032, "abbe_number": null, "onset_of_direct_absorption_at_1_per_μm_eV": 2.55, "onset_above_band_gap_eV": 0.1, "onset_of_direct_absorption_at_10_per_μm_eV": 2.65, "direct_absorption_at_589_nm_per_μm": 0, "efficiency_of_an_ideal_solar_cell_0.5_μm_thick_by_direct_absorption_percent": 4.8}, "ground_state": {"method": "r²SCAN+U", "program": "dft", "energy_above_hull_meV_per_atom": 0, "magnetic_order": "ferromagnetic", "kind_of_order_is_decided_in_this_method": false}, "notes_on_the_results": {"notes": ["Every transition is moved up by 1.83 eV, which makes the least direct gap 2.51 eV, as in HSE06. The band gap in HSE06 is 2.44 eV, and without phonons nothing is absorbed between the two.", "The transition across r²SCAN+U's least direct gap, at the zone-boundary point k = (0.5, 0, −0.5), is forbidden or nearly so: its Kane energy 2|p|²/m is under 0.01 eV. No transition at that point up to 3.0 eV higher has a mean Kane energy of 1 eV.", "The polarisations' onsets lie close together: their spread, from where one reaches 1 per μm to where all do, is 0.05 eV.", "Up to 10 eV, the mean ε₂, smoothed by 0.1 eV, has 7 peaks, of which the lowest in energy and the most prominent are 0.61 at 2.7 eV, 2.2 at 5.1 eV, 2.1 at 6.0 eV and 5.2 at 9.3 eV.", "The mean index rises by 0.1728 from 656 to 486 nm, for an Abbe number of 4.4, which doesn't count, since the crystal absorbs at or near those wavelengths.", "Sunlight (AM1.5G) offers 6.9 mA/cm² above the band gap of 2.44 eV, of which a film 500 nm thick on a mirror, with no reflection at its front, absorbs 2.5 by direct transitions. With only the radiative loss of a perfect absorber with that gap, a film's efficiency would be 4.8%. That is as uncertain as the absorption near the edge.", "The shift exceeds the gap that it corrects, so the strength of the absorption near the edge is uncertain. Where that absorption is strong, the index is uncertain too, even at long wavelengths. In a magnet one shift for all transitions is crude, and those within an ion's own shell, which colour many such crystals, are missing.", "The remaining notes are on the crystal's structure and ground state.", "The crystal's structure is within 0.1 Å of space group Pmn2_1.", "The crystal's relaxation began in space group Pmn2_1 with 16 atoms in the primitive cell, and didn't keep that symmetry.", "The magnetic order is undecided, since the lowest states are too close to rank with confidence.", "In our tests on oxides of tetravalent or pentavalent Cr, so narrow a gap in r²SCAN with a U was typically a quarter of HSE06's. So it may be several times too narrow, though the only one that we could set against measurement was too wide."]}, "run_times": {"this_property": ["HSE06 single point with band energies (16 atoms, 36 k-points, bands at 8 k-points, spin-polarised): 44 s on 16 vCPUs (AMD EPYC).", "r²SCAN+U single point with independent-particle optics (16 atoms, 160 k-points, 80-point k-mesh for the optics, 126 bands, k·p interpolation between the k-points, spin-polarised): 31 s on 16 vCPUs (AMD EPYC).", "r²SCAN+U single point with independent-particle optics (16 atoms, 160 k-points, 1 k-point for the optics, 32 empty bands, spin-polarised): 43 s on 16 vCPUs (AMD EPYC).", "Together these used 31 vCPU-minutes."]}}